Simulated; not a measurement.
{"material": "amorphous AlPO₄ on GaN", "family": "amorphous insulators on GaN and silicon carbide", "design": {"channel": "GaN", "host": "Al", "guest": "P", "share": 0.5, "nitrogen": 0}, "what": "one periodic stack of amorphous AlPO₄ and GaN(0001), with two interfaces", "formula": "Al20Ga120H18N120O89P20", "method": "Quenched from the melt with the learned potential PET-MAD, and partly relaxed in r²SCAN with the channel's inner planes held. The barriers use this stack's line-up, HSE06 edges for the channel, and dielectric-dependent PBE0 edges for the vibrating glass. The channel is two mirrored halves, whose backs are capped with hydrogen and face each other across a gap.", "check_against_measurements": {"summary": "Barriers for holes were compared with 18 photoemission values from three groups, mostly of simple oxides on GaN. A change of insulator within one group's values was 0.63 eV off, against 1.03 eV for predicting no change, but among the metal oxides alone it was hardly better than predicting no change. Barriers for electrons failed the same check (1.6 eV off, no better than no change), and oxynitrides, the interface's own dipole and the other properties are unchecked.", "properties": {"barrier for holes": {"bar": "missed, with an error in a change of 0.63 eV, where 0.5 was allowed and predicting no change gives 1.03", "least_change_taken_as_resolved": "0.65 eV"}}, "failed": {"barrier for electrons": "an error in a change of 1.63 eV, against a bar of 0.50 and 1.60 for predicting no change"}}, "known_limit": "Against 12 measured cases on GaN and SiC, ten of this method's conduction edges were within about 0.8 eV, as often high as low. MgO's was about 3 eV too low, and that of an oxide of Al and Ti 1.5 eV too high. So a change in the barrier for electrons between insulators was no better than predicting none.", "caveats": ["By our own rule, a cell is partly crystallised if its cations' strongest Bragg peak is over half a perfect crystal's. Glassy ones have 0.15 to 0.4 of it, and some lie between.", "The hybrid's gaps of these glasses can miss those of real films by about 2 eV either way. Silica's is 9.9 eV against a measured 8.9 (Afanas'ev and Stesmans, 2000), and MgO's barriers on GaN are 2.3 eV for holes and 0.1 for electrons, against a measured 1.2 and 2.8 (Supardan and colleagues, 2019)."], "against_photoemission": "This very pair wasn't compared. In the check's Al₂O₃ on GaN, the insulator's conduction edge over the channel's valence edge is 0.13 eV above the median of 3 series of measurements (whose values span 0.8 eV), and the barrier for holes is within 0.1 eV of the median of 2 series of measurements (whose values span 0.8 eV). In the check's Al₀.₆₄Ti₀.₃₆O₁.₆₈ on GaN, the insulator's conduction edge over the channel's valence edge is 1.55 eV above one group's measured value, and the barrier for holes is 0.66 eV above one group's measured value. This design may miss by another amount.", "quench_ps": 13.8, "partly_crystallised": false, "strongest_bragg_peak_of_the_cations": 0.208, "barriers_ev": {"electrons": 4.159, "holes": 1.749}, "r2scan_gap_at_one_k_point_ev": 1.403, "largest_force_left_ev_angstrom": 0.092, "structure_from_learned_potential": {"lattice_angstrom": [[9.567, 5.524, 0.0], [-9.567, 5.524, 0.0], [0.0, 0.0, 48.131]], "sites_fractional": [["Ga", 0.0056, 0.5013, 0.5839], ["Ga", 0.167, 0.8286, 0.5832], ["Ga", 0.9983, 0.0086, 0.5802], ["Ga", 0.1667, 0.3391, 0.5827], ["Ga", 0.3484, 0.6701, 0.5833], ["Ga", 0.3235, 0.1576, 0.5845], ["Ga", 0.5068, 0.5026, 0.583], ["Ga", 0.6743, 0.8372, 0.5802], ["Ga", 0.4974, 0.0111, 0.5848], ["Ga", 0.6698, 0.3343, 0.5831], ["Ga", 0.8383, 0.6705, 0.582], ["Ga", 0.8305, 0.1678, 0.583], ["N", 0.176, 0.6633, 0.5699], ["N", 0.3282, 0.9972, 0.5695], ["N", 0.1691, 0.1741, 0.5691], ["N", 0.3396, 0.5004, 0.5696], ["N", 0.5058, 0.8456, 0.5708], ["N", 0.4956, 0.3271, 0.5715], ["N", 0.6706, 0.6667, 0.5683], ["N", 0.833, 0.0048, 0.5677], ["N", 0.6632, 0.1689, 0.5692], ["N", 0.8392, 0.5034, 0.5699], ["N", 0.0013, 0.8389, 0.5702], ["N", 0.9986, 0.3329, 0.5694], ["Ga", 0.1679, 0.6655, 0.5294], ["Ga", 0.3328, 0.9998, 0.5292], ["Ga", 0.1681, 0.1687, 0.5288], ["Ga", 0.3341, 0.5, 0.5291], ["Ga", 0.5001, 0.8357, 0.5295], ["Ga", 0.4989, 0.3317, 0.53], ["Ga", 0.667, 0.666, 0.5283], ["Ga", 0.8333, 0.0012, 0.528], ["Ga", 0.6658, 0.1666, 0.5291], ["Ga", 0.8345, 0.5, 0.5292], ["Ga", 0.0003, 0.8338, 0.5291], ["Ga", 0.9996, 0.3331, 0.5292], ["N", 0.0, 0.5, 0.5157], ["N", 0.1667, 0.8333, 0.5157], ["N", 0.0, 0.0, 0.5157], ["N", 0.1667, 0.3333, 0.5157], ["N", 0.3333, 0.6667, 0.5157], ["N", 0.3333, 0.1667, 0.5157], ["N", 0.5, 0.5, 0.5157], ["N", 0.6667, 0.8333, 0.5157], ["N", 0.5, 0.0, 0.5157], ["N", 0.6667, 0.3333, 0.5157], ["N", 0.8333, 0.6667, 0.5157], ["N", 0.8333, 0.1667, 0.5157], ["Ga", 0.0, 0.5, 0.475], ["Ga", 0.1667, 0.8333, 0.475], ["Ga", 0.0, 0.0, 0.475], ["Ga", 0.1667, 0.3333, 0.475], ["Ga", 0.3333, 0.6667, 0.475], ["Ga", 0.3333, 0.1667, 0.475], ["Ga", 0.5, 0.5, 0.475], ["Ga", 0.6667, 0.8333, 0.475], ["Ga", 0.5, 0.0, 0.475], ["Ga", 0.6667, 0.3333, 0.475], ["Ga", 0.8333, 0.6667, 0.475], ["Ga", 0.8333, 0.1667, 0.475], ["N", 0.1667, 0.6667, 0.4617], ["N", 0.3333, 1.0, 0.4617], ["N", 0.1667, 0.1667, 0.4617], ["N", 0.3333, 0.5, 0.4617], ["N", 0.5, 0.8333, 0.4617], ["N", 0.5, 0.3333, 0.4617], ["N", 0.6667, 0.6667, 0.4617], ["N", 0.8333, 1.0, 0.4617], ["N", 0.6667, 0.1667, 0.4617], ["N", 0.8333, 0.5, 0.4617], ["N", 0.0, 0.8333, 0.4617], ["N", 1.0, 0.3333, 0.4617], ["Ga", 0.1667, 0.6667, 0.4211], ["Ga", 0.3333, 1.0, 0.4211], ["Ga", 0.1667, 0.1667, 0.4211], ["Ga", 0.3333, 0.5, 0.4211], ["Ga", 0.5, 0.8333, 0.4211], ["Ga", 0.5, 0.3333, 0.4211], ["Ga", 0.6667, 0.6667, 0.4211], ["Ga", 0.8333, 1.0, 0.4211], ["Ga", 0.6667, 0.1667, 0.4211], ["Ga", 0.8333, 0.5, 0.4211], ["Ga", 0.0, 0.8333, 0.4211], ["Ga", 1.0, 0.3333, 0.4211], ["N", 0.0, 0.5, 0.4078], ["N", 0.1667, 0.8333, 0.4078], ["N", 0.0, 0.0, 0.4078], ["N", 0.1667, 0.3333, 0.4078], ["N", 0.3333, 0.6667, 0.4078], ["N", 0.3333, 0.1667, 0.4078], ["N", 0.5, 0.5, 0.4078], ["N", 0.6667, 0.8333, 0.4078], ["N", 0.5, 0.0, 0.4078], ["N", 0.6667, 0.3333, 0.4078], ["N", 0.8333, 0.6667, 0.4078], ["N", 0.8333, 0.1667, 0.4078], ["Ga", 0.0, 0.5, 0.3671], ["Ga", 0.1667, 0.8333, 0.3671], ["Ga", 0.0, 0.0, 0.3671], ["Ga", 0.1667, 0.3333, 0.3671], ["Ga", 0.3333, 0.6667, 0.3671], ["Ga", 0.3333, 0.1667, 0.3671], ["Ga", 0.5, 0.5, 0.3671], ["Ga", 0.6667, 0.8333, 0.3671], ["Ga", 0.5, 0.0, 0.3671], ["Ga", 0.6667, 0.3333, 0.3671], ["Ga", 0.8333, 0.6667, 0.3671], ["Ga", 0.8333, 0.1667, 0.3671], ["N", 0.1667, 0.6667, 0.3538], ["N", 0.3333, 1.0, 0.3538], ["N", 0.1667, 0.1667, 0.3538], ["N", 0.3333, 0.5, 0.3538], ["N", 0.5, 0.8333, 0.3538], ["N", 0.5, 0.3333, 0.3538], ["N", 0.6667, 0.6667, 0.3538], ["N", 0.8333, 1.0, 0.3538], ["N", 0.6667, 0.1667, 0.3538], ["N", 0.8333, 0.5, 0.3538], ["N", 0.0, 0.8333, 0.3538], ["N", 1.0, 0.3333, 0.3538], ["H", 0.3333, 1.0, 0.3326], ["H", 0.1667, 0.1667, 0.3326], ["H", 0.3333, 0.5, 0.3326], ["H", 0.5, 0.8333, 0.3326], ["H", 0.6667, 0.6667, 0.3326], ["H", 0.6667, 0.1667, 0.3326], ["H", 0.8333, 0.5, 0.3326], ["H", 0.0, 0.8333, 0.3326], ["H", 1.0, 0.3333, 0.3326], ["Ga", 0.9965, 0.5003, 0.003], ["Ga", 0.1686, 0.8392, 0.001], ["Ga", 0.9947, 0.9999, 0.9983], ["Ga", 0.1638, 0.3344, 0.0004], ["Ga", 0.3347, 0.6671, 0.9994], ["Ga", 0.3332, 0.1691, 0.0023], ["Ga", 0.5042, 0.5062, 0.9989], ["Ga", 0.6599, 0.8396, 0.9979], ["Ga", 0.4954, 0.0018, 0.0019], ["Ga", 0.6664, 0.3382, 0.0014], ["Ga", 0.8348, 0.672, 0.0018], ["Ga", 0.8328, 0.1683, 0.0024], ["N", 0.1667, 0.6686, 0.0123], ["N", 0.3322, 0.0031, 0.0157], ["N", 0.1629, 0.167, 0.0123], ["N", 0.3332, 0.4974, 0.0126], ["N", 0.4976, 0.8371, 0.0139], ["N", 0.4994, 0.338, 0.0137], ["N", 0.6668, 0.6765, 0.0126], ["N", 0.8279, 0.0004, 0.0135], ["N", 0.6659, 0.17, 0.0126], ["N", 0.8326, 0.5033, 0.0151], ["N", 0.0012, 0.8376, 0.0132], ["N", 0.9988, 0.3334, 0.015], ["Ga", 0.1678, 0.6676, 0.0537], ["Ga", 0.3332, 0.0002, 0.0551], ["Ga", 0.1655, 0.1663, 0.0535], ["Ga", 0.3338, 0.4995, 0.0535], ["Ga", 0.5005, 0.8336, 0.054], ["Ga", 0.4999, 0.3345, 0.0541], ["Ga", 0.6663, 0.6685, 0.0535], ["Ga", 0.8323, 0.9989, 0.0538], ["Ga", 0.6665, 0.1671, 0.0541], ["Ga", 0.8332, 0.5005, 0.0549], ["Ga", 0.0005, 0.8344, 0.0539], ["Ga", 0.0003, 0.333, 0.055], ["N", 0.0, 0.5, 0.0673], ["N", 0.1667, 0.8333, 0.0673], ["N", 0.0, 0.0, 0.0673], ["N", 0.1667, 0.3333, 0.0673], ["N", 0.3333, 0.6667, 0.0673], ["N", 0.3333, 0.1667, 0.0673], ["N", 0.5, 0.5, 0.0673], ["N", 0.6667, 0.8333, 0.0673], ["N", 0.5, 0.0, 0.0673], ["N", 0.6667, 0.3333, 0.0673], ["N", 0.8333, 0.6667, 0.0673], ["N", 0.8333, 0.1667, 0.0673], ["Ga", 0.0, 0.5, 0.1079], ["Ga", 0.1667, 0.8333, 0.1079], ["Ga", 0.0, 0.0, 0.1079], ["Ga", 0.1667, 0.3333, 0.1079], ["Ga", 0.3333, 0.6667, 0.1079], ["Ga", 0.3333, 0.1667, 0.1079], ["Ga", 0.5, 0.5, 0.1079], ["Ga", 0.6667, 0.8333, 0.1079], ["Ga", 0.5, 0.0, 0.1079], ["Ga", 0.6667, 0.3333, 0.1079], ["Ga", 0.8333, 0.6667, 0.1079], ["Ga", 0.8333, 0.1667, 0.1079], ["N", 0.1667, 0.6667, 0.1212], ["N", 0.3333, 1.0, 0.1212], ["N", 0.1667, 0.1667, 0.1212], ["N", 0.3333, 0.5, 0.1212], ["N", 0.5, 0.8333, 0.1212], ["N", 0.5, 0.3333, 0.1212], ["N", 0.6667, 0.6667, 0.1212], ["N", 0.8333, 1.0, 0.1212], ["N", 0.6667, 0.1667, 0.1212], ["N", 0.8333, 0.5, 0.1212], ["N", 0.0, 0.8333, 0.1212], ["N", 1.0, 0.3333, 0.1212], ["Ga", 0.1667, 0.6667, 0.1619], ["Ga", 0.3333, 1.0, 0.1619], ["Ga", 0.1667, 0.1667, 0.1619], ["Ga", 0.3333, 0.5, 0.1619], ["Ga", 0.5, 0.8333, 0.1619], ["Ga", 0.5, 0.3333, 0.1619], ["Ga", 0.6667, 0.6667, 0.1619], ["Ga", 0.8333, 1.0, 0.1619], ["Ga", 0.6667, 0.1667, 0.1619], ["Ga", 0.8333, 0.5, 0.1619], ["Ga", 0.0, 0.8333, 0.1619], ["Ga", 1.0, 0.3333, 0.1619], ["N", 0.0, 0.5, 0.1752], ["N", 0.1667, 0.8333, 0.1752], ["N", 0.0, 0.0, 0.1752], ["N", 0.1667, 0.3333, 0.1752], ["N", 0.3333, 0.6667, 0.1752], ["N", 0.3333, 0.1667, 0.1752], ["N", 0.5, 0.5, 0.1752], ["N", 0.6667, 0.8333, 0.1752], ["N", 0.5, 0.0, 0.1752], ["N", 0.6667, 0.3333, 0.1752], ["N", 0.8333, 0.6667, 0.1752], ["N", 0.8333, 0.1667, 0.1752], ["Ga", 0.0, 0.5, 0.2158], ["Ga", 0.1667, 0.8333, 0.2158], ["Ga", 0.0, 0.0, 0.2158], ["Ga", 0.1667, 0.3333, 0.2158], ["Ga", 0.3333, 0.6667, 0.2158], ["Ga", 0.3333, 0.1667, 0.2158], ["Ga", 0.5, 0.5, 0.2158], ["Ga", 0.6667, 0.8333, 0.2158], ["Ga", 0.5, 0.0, 0.2158], ["Ga", 0.6667, 0.3333, 0.2158], ["Ga", 0.8333, 0.6667, 0.2158], ["Ga", 0.8333, 0.1667, 0.2158], ["N", 0.1667, 0.6667, 0.2291], ["N", 0.3333, 1.0, 0.2291], ["N", 0.1667, 0.1667, 0.2291], ["N", 0.3333, 0.5, 0.2291], ["N", 0.5, 0.8333, 0.2291], ["N", 0.5, 0.3333, 0.2291], ["N", 0.6667, 0.6667, 0.2291], ["N", 0.8333, 1.0, 0.2291], ["N", 0.6667, 0.1667, 0.2291], ["N", 0.8333, 0.5, 0.2291], ["N", 0.0, 0.8333, 0.2291], ["N", 1.0, 0.3333, 0.2291], ["H", 0.3333, 1.0, 0.2503], ["H", 0.1667, 0.1667, 0.2503], ["H", 0.3333, 0.5, 0.2503], ["H", 0.5, 0.8333, 0.2503], ["H", 0.6667, 0.6667, 0.2503], ["H", 0.6667, 0.1667, 0.2503], ["H", 0.8333, 0.5, 0.2503], ["H", 0.0, 0.8333, 0.2503], ["H", 1.0, 0.3333, 0.2503], ["O", 0.2328, 0.5937, 0.6495], ["O", 0.0443, 0.9853, 0.8757], ["O", 0.7976, 0.1628, 0.619], ["Al", 0.998, 0.1949, 0.6757], ["O", 0.1836, 0.8816, 0.7587], ["O", 0.8436, 0.6398, 0.6235], ["O", 0.361, 0.5837, 0.8205], ["O", 0.8134, 0.8825, 0.8236], ["P", 0.3907, 0.1708, 0.8415], ["O", 0.9416, 0.5058, 0.7813], ["O", 0.3458, 0.1485, 0.9644], ["O", 0.7709, 0.8506, 0.7162], ["Al", 0.9054, 0.7921, 0.8182], ["O", 0.9716, 0.3483, 0.921], ["P", 0.776, 0.6184, 0.7676], ["O", 0.6894, 0.6999, 0.7582], ["O", 0.3896, 0.8536, 0.7387], ["O", 0.5247, 0.7148, 0.9113], ["O", 0.3744, 0.749, 0.693], ["O", 0.0745, 0.2583, 0.8884], ["O", 0.8601, 0.0831, 0.8543], ["O", 0.2549, 0.0345, 0.8353], ["O", 0.9905, 0.0586, 0.6174], ["O", 0.5021, 0.9976, 0.8872], ["O", 0.3412, 0.0287, 0.9215], ["P", 0.7579, 0.569, 0.8904], ["O", 0.3422, 0.9202, 0.6598], ["P", 0.1162, 0.4544, 0.6388], ["O", 0.8314, 0.6381, 0.964], ["O", 0.075, 0.697, 0.6728], ["O", 0.6528, 0.889, 0.959], ["Al", 0.994, 0.5763, 0.851], ["O", 0.5723, 0.5245, 0.9623], ["O", 0.8943, 0.581, 0.8825], ["O", 0.5637, 0.896, 0.6404], ["O", 0.3504, 0.8112, 0.9216], ["O", 0.4454, 0.6647, 0.6162], ["P", 0.8667, 0.3905, 0.8009], ["Al", 0.2463, 0.74, 0.6679], ["O", 0.0932, 0.2529, 0.7658], ["Al", 0.1345, 0.9148, 0.8603], ["O", 0.3933, 0.1622, 0.665], ["O", 0.723, 0.269, 0.7948], ["Al", 0.5557, 0.5419, 0.6758], ["O", 0.9513, 0.2976, 0.802], ["O", 0.3839, 0.4639, 0.8675], ["O", 0.3911, 0.4108, 0.6744], ["P", 0.3356, 0.0138, 0.9532], ["O", 0.1785, 0.4933, 0.7849], ["Al", 0.8249, 0.0013, 0.9452], ["O", 0.9509, 0.9857, 0.9624], ["O", 0.1501, 0.6078, 0.8303], ["P", 0.0965, 0.0495, 0.6362], ["O", 0.0439, 0.3596, 0.6644], ["Al", 0.592, 0.1104, 0.8082], ["O", 0.8202, 0.0655, 0.6698], ["O", 0.5773, 0.5115, 0.6193], ["P", 0.7452, 0.957, 0.8384], ["Al", 0.4768, 0.7881, 0.9401], ["O", 0.7078, 0.8144, 0.6174], ["O", 0.2211, 0.5023, 0.9081], ["P", 0.3639, 0.9214, 0.9001], ["O", 0.6068, 0.961, 0.7099], ["P", 0.0823, 0.3968, 0.8951], ["O", 0.1278, 0.1554, 0.6616], ["P", 0.0476, 0.878, 0.7635], ["O", 0.3855, 0.1952, 0.8732], ["Al", 0.7814, 0.0045, 0.7041], ["O", 0.4637, 0.0014, 0.9635], ["O", 0.723, 0.5067, 0.9215], ["P", 0.4458, 0.0703, 0.652], ["Al", 0.0925, 0.1566, 0.7351], ["O", 0.2325, 0.2079, 0.7143], ["Al", 0.4581, 0.3654, 0.8842], ["O", 0.1206, 0.3362, 0.9618], ["O", 0.6458, 0.8508, 0.8602], ["O", 0.0297, 0.9075, 0.6501], ["O", 0.0301, 0.9001, 0.7939], ["O", 0.7012, 0.3739, 0.6213], ["Al", 0.6843, 0.815, 0.8929], ["O", 0.926, 0.7275, 0.7543], ["O", 0.2002, 0.8843, 0.9633], ["P", 0.6973, 0.5102, 0.953], ["O", 0.517, 0.7271, 0.7313], ["Al", 0.6995, 0.0713, 0.6461], ["O", 0.0334, 0.4589, 0.8738], ["O", 0.9564, 0.1443, 0.7124], ["O", 0.8592, 0.183, 0.9601], ["O", 0.6891, 0.5081, 0.6634], ["O", 0.1765, 0.3815, 0.6206], ["P", 0.2508, 0.6148, 0.8083], ["Al", 0.9628, 0.0772, 0.8813], ["P", 0.6997, 0.5023, 0.6321], ["O", 0.8665, 0.438, 0.831], ["O", 0.2315, 0.0945, 0.6204], ["O", 0.9683, 0.4481, 0.9657], ["O", 0.6363, 0.4596, 0.8738], ["Al", 0.3377, 0.888, 0.7703], ["O", 0.4003, 0.3019, 0.8273], ["Al", 0.0191, 0.7434, 0.6438], ["O", 0.6671, 0.0044, 0.8195], ["P", 0.0967, 0.3318, 0.7916], ["O", 0.4654, 0.0824, 0.6194], ["O", 0.4647, 0.0326, 0.7846], ["P", 0.9876, 0.3341, 0.9525], ["P", 0.4686, 0.8282, 0.7167], ["O", 0.0319, 0.9846, 0.7465], ["O", 0.7047, 0.4786, 0.7564], ["O", 0.4341, 0.4181, 0.916], ["O", 0.2303, 0.862, 0.8824], ["P", 0.5719, 0.7647, 0.6341], ["O", 0.0073, 0.7557, 0.8423], ["O", 0.312, 0.7479, 0.7921], ["P", 0.6521, 0.7149, 0.7277], ["O", 0.788, 0.6446, 0.799], ["O", 0.8194, 0.9791, 0.9087], ["Al", 0.3049, 0.2387, 0.6817], ["O", 0.7608, 0.7081, 0.8917], ["O", 0.1386, 0.7758, 0.6183], ["Al", 0.3349, 0.4185, 0.8326], ["O", 0.619, 0.5908, 0.7104], ["O", 0.6789, 0.3705, 0.9635], ["O", 0.5822, 0.7008, 0.6615], ["O", 0.5199, 0.1614, 0.8355], ["O", 0.384, 0.6639, 0.9645], ["O", 0.1698, 0.3092, 0.8162], ["O", 0.5933, 0.1228, 0.6638], ["Al", 0.3921, 0.5355, 0.9024], ["O", 0.0084, 0.4744, 0.6222]]}, "structure_after_r2scan": {"lattice_angstrom": [[9.567, 5.524, 0.0], [-9.567, 5.524, 0.0], [0.0, 0.0, 48.131]], "sites_fractional": [["Ga", 0.0062, 0.5004, 0.5843], ["Ga", 0.1668, 0.8276, 0.5829], ["Ga", 0.9981, 0.0073, 0.5802], ["Ga", 0.1667, 0.3383, 0.5827], ["Ga", 0.3485, 0.6697, 0.5833], ["Ga", 0.3225, 0.1564, 0.5842], ["Ga", 0.5064, 0.5014, 0.583], ["Ga", 0.6739, 0.8359, 0.5802], ["Ga", 0.4975, 0.0101, 0.5849], ["Ga", 0.6695, 0.3336, 0.5834], ["Ga", 0.838, 0.6694, 0.5823], ["Ga", 0.8301, 0.1665, 0.5832], ["N", 0.1759, 0.662, 0.5698], ["N", 0.3283, 0.9966, 0.5694], ["N", 0.1683, 0.1732, 0.569], ["N", 0.3397, 0.5, 0.5696], ["N", 0.5062, 0.8449, 0.5707], ["N", 0.4955, 0.3262, 0.5715], ["N", 0.6706, 0.6655, 0.5682], ["N", 0.833, 0.0038, 0.5677], ["N", 0.6633, 0.1687, 0.5694], ["N", 0.8395, 0.5027, 0.5701], ["N", 0.0007, 0.8377, 0.5701], ["N", 0.9983, 0.332, 0.5695], ["Ga", 0.1679, 0.6652, 0.5295], ["Ga", 0.3329, 0.9997, 0.5293], ["Ga", 0.1679, 0.1686, 0.5289], ["Ga", 0.3341, 0.4999, 0.5292], ["Ga", 0.5002, 0.8358, 0.5295], ["Ga", 0.4989, 0.3316, 0.5301], ["Ga", 0.6672, 0.6659, 0.5284], ["Ga", 0.8333, 0.0012, 0.5281], ["Ga", 0.6658, 0.1666, 0.5293], ["Ga", 0.8346, 0.5, 0.5294], ["Ga", 1.0, 0.8336, 0.5291], ["Ga", 0.9996, 0.3331, 0.5294], ["N", 0.0, 0.5, 0.5157], ["N", 0.1667, 0.8333, 0.5157], ["N", 0.0, 0.0, 0.5157], ["N", 0.1667, 0.3333, 0.5157], ["N", 0.3333, 0.6667, 0.5157], ["N", 0.3333, 0.1667, 0.5157], ["N", 0.5, 0.5, 0.5157], ["N", 0.6667, 0.8333, 0.5157], ["N", 0.5, 0.0, 0.5157], ["N", 0.6667, 0.3333, 0.5157], ["N", 0.8333, 0.6667, 0.5157], ["N", 0.8333, 0.1667, 0.5157], ["Ga", 0.0, 0.5, 0.475], ["Ga", 0.1667, 0.8333, 0.475], ["Ga", 0.0, 0.0, 0.475], ["Ga", 0.1667, 0.3333, 0.475], ["Ga", 0.3333, 0.6667, 0.475], ["Ga", 0.3333, 0.1667, 0.475], ["Ga", 0.5, 0.5, 0.475], ["Ga", 0.6667, 0.8333, 0.475], ["Ga", 0.5, 0.0, 0.475], ["Ga", 0.6667, 0.3333, 0.475], ["Ga", 0.8333, 0.6667, 0.475], ["Ga", 0.8333, 0.1667, 0.475], ["N", 0.1667, 0.6667, 0.4617], ["N", 0.3333, 1.0, 0.4617], ["N", 0.1667, 0.1667, 0.4617], ["N", 0.3333, 0.5, 0.4617], ["N", 0.5, 0.8333, 0.4617], ["N", 0.5, 0.3333, 0.4617], ["N", 0.6667, 0.6667, 0.4617], ["N", 0.8333, 1.0, 0.4617], ["N", 0.6667, 0.1667, 0.4617], ["N", 0.8333, 0.5, 0.4617], ["N", 0.0, 0.8333, 0.4617], ["N", 1.0, 0.3333, 0.4617], ["Ga", 0.1667, 0.6667, 0.4211], ["Ga", 0.3333, 1.0, 0.4211], ["Ga", 0.1667, 0.1667, 0.4211], ["Ga", 0.3333, 0.5, 0.4211], ["Ga", 0.5, 0.8333, 0.4211], ["Ga", 0.5, 0.3333, 0.4211], ["Ga", 0.6667, 0.6667, 0.4211], ["Ga", 0.8333, 1.0, 0.4211], ["Ga", 0.6667, 0.1667, 0.4211], ["Ga", 0.8333, 0.5, 0.4211], ["Ga", 0.0, 0.8333, 0.4211], ["Ga", 1.0, 0.3333, 0.4211], ["N", 0.0, 0.5, 0.4078], ["N", 0.1667, 0.8333, 0.4078], ["N", 0.0, 0.0, 0.4078], ["N", 0.1667, 0.3333, 0.4078], ["N", 0.3333, 0.6667, 0.4078], ["N", 0.3333, 0.1667, 0.4078], ["N", 0.5, 0.5, 0.4078], ["N", 0.6667, 0.8333, 0.4078], ["N", 0.5, 0.0, 0.4078], ["N", 0.6667, 0.3333, 0.4078], ["N", 0.8333, 0.6667, 0.4078], ["N", 0.8333, 0.1667, 0.4078], ["Ga", 0.0, 0.5, 0.3671], ["Ga", 0.1667, 0.8333, 0.3671], ["Ga", 0.0, 0.0, 0.3671], ["Ga", 0.1667, 0.3333, 0.3671], ["Ga", 0.3333, 0.6667, 0.3671], ["Ga", 0.3333, 0.1667, 0.3671], ["Ga", 0.5, 0.5, 0.3671], ["Ga", 0.6667, 0.8333, 0.3671], ["Ga", 0.5, 0.0, 0.3671], ["Ga", 0.6667, 0.3333, 0.3671], ["Ga", 0.8333, 0.6667, 0.3671], ["Ga", 0.8333, 0.1667, 0.3671], ["N", 0.1667, 0.6667, 0.3538], ["N", 0.3333, 1.0, 0.3538], ["N", 0.1667, 0.1667, 0.3538], ["N", 0.3333, 0.5, 0.3538], ["N", 0.5, 0.8333, 0.3538], ["N", 0.5, 0.3333, 0.3538], ["N", 0.6667, 0.6667, 0.3538], ["N", 0.8333, 1.0, 0.3538], ["N", 0.6667, 0.1667, 0.3538], ["N", 0.8333, 0.5, 0.3538], ["N", 0.0, 0.8333, 0.3538], ["N", 1.0, 0.3333, 0.3538], ["H", 0.3333, 1.0, 0.3326], ["H", 0.1667, 0.1667, 0.3326], ["H", 0.3333, 0.5, 0.3326], ["H", 0.5, 0.8333, 0.3326], ["H", 0.6667, 0.6667, 0.3326], ["H", 0.6667, 0.1667, 0.3326], ["H", 0.8333, 0.5, 0.3326], ["H", 0.0, 0.8333, 0.3326], ["H", 1.0, 0.3333, 0.3326], ["Ga", 0.9962, 0.4971, 0.0021], ["Ga", 0.1687, 0.8358, 0.0008], ["Ga", 0.9962, 0.998, 0.9982], ["Ga", 0.1651, 0.3329, 0.0004], ["Ga", 0.3362, 0.6645, 0.9991], ["Ga", 0.3328, 0.1663, 0.0013], ["Ga", 0.5051, 0.5054, 0.9979], ["Ga", 0.661, 0.8371, 0.9978], ["Ga", 0.4958, 0.0004, 0.0016], ["Ga", 0.6668, 0.3361, 0.001], ["Ga", 0.8355, 0.6699, 0.0018], ["Ga", 0.8333, 0.166, 0.0019], ["N", 0.1672, 0.6652, 0.012], ["N", 0.3323, 0.0012, 0.0155], ["N", 0.1638, 0.1654, 0.0122], ["N", 0.3344, 0.4952, 0.0128], ["N", 0.4986, 0.8357, 0.0136], ["N", 0.4992, 0.3358, 0.013], ["N", 0.6674, 0.6741, 0.0125], ["N", 0.8288, 0.9987, 0.0132], ["N", 0.6669, 0.1684, 0.0125], ["N", 0.8333, 0.5008, 0.015], ["N", 0.0021, 0.8354, 0.0132], ["N", 0.9991, 0.3311, 0.0148], ["Ga", 0.1676, 0.6669, 0.0535], ["Ga", 0.3332, 0.0002, 0.055], ["Ga", 0.1658, 0.1662, 0.0534], ["Ga", 0.334, 0.4991, 0.0535], ["Ga", 0.5004, 0.8335, 0.0538], ["Ga", 0.4995, 0.3342, 0.0537], ["Ga", 0.6661, 0.6681, 0.0534], ["Ga", 0.8322, 0.9988, 0.0537], ["Ga", 0.6667, 0.1669, 0.054], ["Ga", 0.8333, 0.5002, 0.0548], ["Ga", 0.0005, 0.8341, 0.0538], ["Ga", 0.0002, 0.3328, 0.0548], ["N", 0.0, 0.5, 0.0673], ["N", 0.1667, 0.8333, 0.0673], ["N", 0.0, 0.0, 0.0673], ["N", 0.1667, 0.3333, 0.0673], ["N", 0.3333, 0.6667, 0.0673], ["N", 0.3333, 0.1667, 0.0673], ["N", 0.5, 0.5, 0.0673], ["N", 0.6667, 0.8333, 0.0673], ["N", 0.5, 0.0, 0.0673], ["N", 0.6667, 0.3333, 0.0673], ["N", 0.8333, 0.6667, 0.0673], ["N", 0.8333, 0.1667, 0.0673], ["Ga", 0.0, 0.5, 0.1079], ["Ga", 0.1667, 0.8333, 0.1079], ["Ga", 0.0, 0.0, 0.1079], ["Ga", 0.1667, 0.3333, 0.1079], ["Ga", 0.3333, 0.6667, 0.1079], ["Ga", 0.3333, 0.1667, 0.1079], ["Ga", 0.5, 0.5, 0.1079], ["Ga", 0.6667, 0.8333, 0.1079], ["Ga", 0.5, 0.0, 0.1079], ["Ga", 0.6667, 0.3333, 0.1079], ["Ga", 0.8333, 0.6667, 0.1079], ["Ga", 0.8333, 0.1667, 0.1079], ["N", 0.1667, 0.6667, 0.1212], ["N", 0.3333, 1.0, 0.1212], ["N", 0.1667, 0.1667, 0.1212], ["N", 0.3333, 0.5, 0.1212], ["N", 0.5, 0.8333, 0.1212], ["N", 0.5, 0.3333, 0.1212], ["N", 0.6667, 0.6667, 0.1212], ["N", 0.8333, 1.0, 0.1212], ["N", 0.6667, 0.1667, 0.1212], ["N", 0.8333, 0.5, 0.1212], ["N", 0.0, 0.8333, 0.1212], ["N", 1.0, 0.3333, 0.1212], ["Ga", 0.1667, 0.6667, 0.1619], ["Ga", 0.3333, 1.0, 0.1619], ["Ga", 0.1667, 0.1667, 0.1619], ["Ga", 0.3333, 0.5, 0.1619], ["Ga", 0.5, 0.8333, 0.1619], ["Ga", 0.5, 0.3333, 0.1619], ["Ga", 0.6667, 0.6667, 0.1619], ["Ga", 0.8333, 1.0, 0.1619], ["Ga", 0.6667, 0.1667, 0.1619], ["Ga", 0.8333, 0.5, 0.1619], ["Ga", 0.0, 0.8333, 0.1619], ["Ga", 1.0, 0.3333, 0.1619], ["N", 0.0, 0.5, 0.1752], ["N", 0.1667, 0.8333, 0.1752], ["N", 0.0, 0.0, 0.1752], ["N", 0.1667, 0.3333, 0.1752], ["N", 0.3333, 0.6667, 0.1752], ["N", 0.3333, 0.1667, 0.1752], ["N", 0.5, 0.5, 0.1752], ["N", 0.6667, 0.8333, 0.1752], ["N", 0.5, 0.0, 0.1752], ["N", 0.6667, 0.3333, 0.1752], ["N", 0.8333, 0.6667, 0.1752], ["N", 0.8333, 0.1667, 0.1752], ["Ga", 0.0, 0.5, 0.2158], ["Ga", 0.1667, 0.8333, 0.2158], ["Ga", 0.0, 0.0, 0.2158], ["Ga", 0.1667, 0.3333, 0.2158], ["Ga", 0.3333, 0.6667, 0.2158], ["Ga", 0.3333, 0.1667, 0.2158], ["Ga", 0.5, 0.5, 0.2158], ["Ga", 0.6667, 0.8333, 0.2158], ["Ga", 0.5, 0.0, 0.2158], ["Ga", 0.6667, 0.3333, 0.2158], ["Ga", 0.8333, 0.6667, 0.2158], ["Ga", 0.8333, 0.1667, 0.2158], ["N", 0.1667, 0.6667, 0.2291], ["N", 0.3333, 1.0, 0.2291], ["N", 0.1667, 0.1667, 0.2291], ["N", 0.3333, 0.5, 0.2291], ["N", 0.5, 0.8333, 0.2291], ["N", 0.5, 0.3333, 0.2291], ["N", 0.6667, 0.6667, 0.2291], ["N", 0.8333, 1.0, 0.2291], ["N", 0.6667, 0.1667, 0.2291], ["N", 0.8333, 0.5, 0.2291], ["N", 0.0, 0.8333, 0.2291], ["N", 1.0, 0.3333, 0.2291], ["H", 0.3333, 1.0, 0.2503], ["H", 0.1667, 0.1667, 0.2503], ["H", 0.3333, 0.5, 0.2503], ["H", 0.5, 0.8333, 0.2503], ["H", 0.6667, 0.6667, 0.2503], ["H", 0.6667, 0.1667, 0.2503], ["H", 0.8333, 0.5, 0.2503], ["H", 0.0, 0.8333, 0.2503], ["H", 1.0, 0.3333, 0.2503], ["O", 0.2304, 0.5859, 0.6506], ["O", 0.0528, 0.9683, 0.8748], ["O", 0.7946, 0.1574, 0.6191], ["Al", 0.0004, 0.1888, 0.6775], ["O", 0.1741, 0.8454, 0.766], ["O", 0.8442, 0.6374, 0.6237], ["O", 0.3694, 0.5619, 0.8207], ["O", 0.7994, 0.8466, 0.8263], ["P", 0.3979, 0.1525, 0.8412], ["O", 0.9446, 0.4802, 0.7793], ["O", 0.3339, 0.1366, 0.9634], ["O", 0.7666, 0.8425, 0.7186], ["Al", 0.9036, 0.7722, 0.8188], ["O", 0.9791, 0.3412, 0.9203], ["P", 0.7756, 0.6058, 0.7672], ["O", 0.6819, 0.6834, 0.7596], ["O", 0.3905, 0.865, 0.7379], ["O", 0.5321, 0.6925, 0.9118], ["O", 0.3714, 0.736, 0.6949], ["O", 0.0767, 0.2396, 0.8889], ["O", 0.8661, 0.0609, 0.8543], ["O", 0.2645, 0.0149, 0.8343], ["O", 0.9878, 0.0517, 0.6175], ["O", 0.5105, 0.9977, 0.8878], ["O", 0.3373, 0.0125, 0.9212], ["P", 0.7656, 0.5517, 0.8893], ["O", 0.3458, 0.9089, 0.6602], ["P", 0.1145, 0.4476, 0.6394], ["O", 0.8374, 0.6352, 0.9643], ["O", 0.075, 0.6923, 0.6731], ["O", 0.6562, 0.8796, 0.9583], ["Al", 0.0051, 0.562, 0.8498], ["O", 0.5797, 0.5261, 0.9614], ["O", 0.9026, 0.5649, 0.8815], ["O", 0.5673, 0.8955, 0.6406], ["O", 0.3657, 0.8039, 0.9213], ["O", 0.4439, 0.6648, 0.6163], ["P", 0.8725, 0.3713, 0.8003], ["Al", 0.2453, 0.7309, 0.6697], ["O", 0.0965, 0.2301, 0.7672], ["Al", 0.1434, 0.8979, 0.8595], ["O", 0.3854, 0.1472, 0.6652], ["O", 0.7283, 0.2491, 0.7947], ["Al", 0.5522, 0.539, 0.6761], ["O", 0.9566, 0.2784, 0.803], ["O", 0.3946, 0.4434, 0.8679], ["O", 0.3925, 0.403, 0.6714], ["P", 0.334, 0.0053, 0.953], ["O", 0.185, 0.471, 0.7853], ["Al", 0.8286, 0.9919, 0.9447], ["O", 0.9561, 0.9813, 0.9621], ["O", 0.163, 0.5986, 0.8288], ["P", 0.0958, 0.0456, 0.6363], ["O", 0.0398, 0.3491, 0.6642], ["Al", 0.5988, 0.0929, 0.8093], ["O", 0.822, 0.0616, 0.6708], ["O", 0.5793, 0.5128, 0.619], ["P", 0.7439, 0.9354, 0.8397], ["Al", 0.484, 0.77, 0.9395], ["O", 0.7061, 0.8105, 0.6171], ["O", 0.2305, 0.4838, 0.9076], ["P", 0.3724, 0.9128, 0.9002], ["O", 0.6055, 0.9517, 0.7088], ["P", 0.0903, 0.3813, 0.8947], ["O", 0.1275, 0.1511, 0.6614], ["P", 0.0487, 0.8641, 0.765], ["O", 0.3853, 0.1745, 0.8728], ["Al", 0.7814, 0.9961, 0.705], ["O", 0.4671, 0.0045, 0.9635], ["O", 0.7384, 0.5112, 0.9216], ["P", 0.4441, 0.0604, 0.6524], ["Al", 0.0978, 0.1439, 0.7355], ["O", 0.2331, 0.2108, 0.7131], ["Al", 0.4658, 0.3426, 0.8849], ["O", 0.1236, 0.3322, 0.9617], ["O", 0.6403, 0.8397, 0.8623], ["O", 0.0321, 0.904, 0.6501], ["O", 0.012, 0.8923, 0.7937], ["O", 0.6983, 0.372, 0.6217], ["Al", 0.6895, 0.7954, 0.8928], ["O", 0.9223, 0.7203, 0.7538], ["O", 0.2025, 0.8716, 0.9631], ["P", 0.7037, 0.5086, 0.9527], ["O", 0.5154, 0.7302, 0.7351], ["Al", 0.7028, 0.0694, 0.6471], ["O", 0.0476, 0.445, 0.8725], ["O", 0.9571, 0.1299, 0.7137], ["O", 0.8622, 0.1757, 0.9595], ["O", 0.6887, 0.5095, 0.6637], ["O", 0.1764, 0.3786, 0.6205], ["P", 0.2629, 0.5962, 0.8077], ["Al", 0.9698, 0.0579, 0.8814], ["P", 0.6991, 0.502, 0.6325], ["O", 0.8761, 0.4257, 0.8299], ["O", 0.2299, 0.0924, 0.6199], ["O", 0.9681, 0.4407, 0.9648], ["O", 0.6437, 0.431, 0.8748], ["Al", 0.3406, 0.8691, 0.7722], ["O", 0.407, 0.282, 0.8265], ["Al", 0.021, 0.74, 0.6441], ["O", 0.6733, 0.9866, 0.8198], ["P", 0.1018, 0.3108, 0.7929], ["O", 0.4605, 0.0726, 0.6198], ["O", 0.4655, 0.012, 0.7871], ["P", 0.9899, 0.3275, 0.9521], ["P", 0.4671, 0.8252, 0.7178], ["O", 0.0629, 0.9759, 0.7451], ["O", 0.709, 0.4701, 0.7541], ["O", 0.4418, 0.3959, 0.9166], ["O", 0.2405, 0.8467, 0.8818], ["P", 0.5716, 0.7627, 0.6342], ["O", 0.0158, 0.7395, 0.8411], ["O", 0.3304, 0.7231, 0.7896], ["P", 0.6443, 0.7081, 0.73], ["O", 0.7907, 0.6249, 0.7986], ["O", 0.8258, 0.9591, 0.9086], ["Al", 0.3061, 0.2342, 0.681], ["O", 0.7619, 0.6876, 0.8868], ["O", 0.1349, 0.7714, 0.6176], ["Al", 0.3427, 0.3977, 0.833], ["O", 0.6014, 0.5857, 0.7113], ["O", 0.6803, 0.3668, 0.963], ["O", 0.5813, 0.6974, 0.6613], ["O", 0.5305, 0.148, 0.8364], ["O", 0.3902, 0.6528, 0.9649], ["O", 0.1751, 0.2891, 0.8176], ["O", 0.5931, 0.1195, 0.6638], ["Al", 0.4004, 0.5132, 0.9026], ["O", 0.009, 0.4707, 0.6225]]}, "definitions": "The barrier for holes is the channel's valence edge less the insulator's, and that for electrons is the insulator's conduction edge less the channel's. By our own rule, the glass's valence edge passes over one filled level for every 20 anions, which in oxides usually puts it 0.2 to 0.7 eV under the highest, and with nitrogen can put it further. Its conduction edge passes over up to as many empty levels that are spread over fewer than ten atoms.", "run_times": ["r²SCAN and HSE06 on the channel's crystal (4 atoms): 11 s on 16 vCPUs (Intel Xeon).", "melt, quench and vibrations of the glass with PET-MAD, 6 runs (114 atoms): 1,860 to 2,666 s each on 4 vCPUs (AMD EPYC, Intel Xeon).", "r²SCAN relaxation of the glass in the DFT code, 6 runs (114 atoms): 264 to 468 s each on 16 vCPUs (AMD EPYC, Intel Xeon).", "levels of the glass in the DFT code, once with HSE06 and twice with dielectric-dependent PBE0, 6 runs (114 atoms): 201 to 422 s each on 16 vCPUs (AMD EPYC).", "melt and quench of the insulator on the channel with PET-MAD, 10 runs (297 atoms): 1,258 to 1,915 s each on 16 vCPUs (AMD EPYC).", "r²SCAN relaxation of the stack in the DFT code, 10 runs (387 atoms): 338 to 1,121 s each on 16 vCPUs (AMD EPYC, Intel Xeon)."]}